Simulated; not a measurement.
{"formula": "BaPdGaGe2", "space_group": "I-4m2", "property": "plasma frequency and Fermi velocity", "method": {"name": "r²SCAN", "program": "The DFT code and BoltzTraP2 26.3.1", "known_error": "In our tests on 28 metals, its plasma frequencies missed the measured ones by 13% in the median and were mostly too high, most of all in the magnets Fe and FeSn, at 1.7 and 2.6 times the measured."}, "notes": ["BoltzTraP2 interpolated the bands from 444 irreducible k-points. The sums over the Fermi surface are at 300 K, without spin–orbit coupling. The plasma frequency is Drude's, unscreened. All electrons are taken to have one mean free path λ, which isn't calculated. Correlations that make electrons heavier are left out."], "values": {"plasma_frequency_eV": 3.7, "rms_fermi_velocity_1e5_m_per_s": 6.14, "resistivity_times_mean_free_path_1e-16_ohm_m2": 22.9, "lowest_plasma_frequency_eV": 2.85, "highest_plasma_frequency_eV": 4.06, "resistivity_times_mean_free_path_along_best_axis_1e-16_ohm_m2": 19.9, "resistivity_times_mean_free_path_along_worst_axis_1e-16_ohm_m2": 32.8}, "structure": {"cell": {"a": 4.45, "c": 10.941}, "sites": [["Ba", "2a", 0, 0, 0], ["Pd", "2c", 0, 0.5, 0.25], ["Ga", "2d", 0, 0.5, 0.75], ["Ge", "4e", 0, 0, 0.3745]], "relaxed_in": "r²SCAN", "starting_structure": "a calculated one from the Alexandria database"}, "ground_state": {"method": "r²SCAN", "program": "dft", "energy_above_hull_meV_per_atom": 76, "magnetic_order": "none"}, "notes_on_the_results": {"notes": ["The plasma frequency is 4.06 eV in the ab plane and 2.85 along c, with a root mean square of 3.70. On their own k-mesh, these sums have 0.30 states per eV and atom at the Fermi level.", "The resistivity times λ is 19.9 × 10⁻¹⁶ Ω m² in the ab plane and 32.8 along c, with a harmonic mean of 22.9."]}, "run_times": {"this_property": ["r²SCAN single point with band energies, 4 runs (5 atoms, 400 k-points): from 11 s (bands at 89 k-points) to 28 s (bands at 320 k-points) on 4 vCPUs (AMD EPYC), summing to 82 s.", "r²SCAN single point with band energies (5 atoms, 400 k-points, bands at 444 k-points): 10 s on 16 vCPUs (AMD EPYC).", "BoltzTraP2, band interpolation and Boltzmann transport, 3 runs (5 atoms): from 5 s (2 bands, 89 irreducible k-points) to 6 s (3 bands, 444 irreducible k-points) on 4 vCPUs (AMD EPYC), summing to 16 s.", "Together these used 9.2 vCPU-minutes."]}}